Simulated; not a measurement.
{"formula": "BaRhIrSb2", "space_group": "I-4m2", "property": "plasma frequency and Fermi velocity", "method": {"name": "r²SCAN+rVV10", "program": "The DFT code and BoltzTraP2 26.3.1", "known_error": "In our tests on 28 metals, its plasma frequencies missed the measured ones by 13% in the median and were mostly too high, most of all in the magnets Fe and FeSn, at 1.7 and 2.6 times the measured."}, "notes": ["BoltzTraP2 interpolated the bands from 387 irreducible k-points. The sums over the Fermi surface are at 300 K, without spin–orbit coupling. The plasma frequency is Drude's, unscreened. All electrons are taken to have one mean free path λ, which isn't calculated. Correlations that make electrons heavier are left out."], "values": {"plasma_frequency_eV": 3.91, "rms_fermi_velocity_1e5_m_per_s": 5.39, "resistivity_times_mean_free_path_1e-16_ohm_m2": 18.3, "lowest_plasma_frequency_eV": 3.72, "highest_plasma_frequency_eV": 4.27, "resistivity_times_mean_free_path_along_best_axis_1e-16_ohm_m2": 16.3, "resistivity_times_mean_free_path_along_worst_axis_1e-16_ohm_m2": 19.5}, "structure": {"cell": {"a": 4.228, "c": 13.704}, "sites": [["Ba", "2a", 0, 0, 0], ["Rh", "2c", 0, 0.5, 0.25], ["Ir", "2d", 0, 0.5, 0.75], ["Sb", "4e", 0, 0, 0.36]], "relaxed_in": "r²SCAN+rVV10", "starting_structure": "a calculated one from the Alexandria database"}, "ground_state": {"method": "r²SCAN+rVV10", "program": "dft", "energy_above_hull_meV_per_atom": 58, "magnetic_order": "none"}, "notes_on_the_results": {"notes": ["The plasma frequency is 3.72 eV in the ab plane and 4.27 along c, with a root mean square of 3.91. On their own k-mesh, these sums have 0.49 states per eV and atom at the Fermi level.", "The resistivity times λ is 19.5 × 10⁻¹⁶ Ω m² in the ab plane and 16.3 along c, with a harmonic mean of 18.3."]}, "run_times": {"this_property": ["r²SCAN+rVV10 single point with band energies, 2 runs (5 atoms, 400 k-points): 20 s (bands at 65 k-points) and 30 s (bands at 161 k-points) on 4 vCPUs (AMD EPYC).", "r²SCAN+rVV10 single point with band energies, 3 runs (5 atoms, 400 k-points): from 12 s (bands at 387 k-points) to 19 s (bands at 320 k-points) on 16 vCPUs, summing to 45 s.", "BoltzTraP2, band interpolation and Boltzmann transport, 3 runs (5 atoms, 3 bands): from 4 s (65 irreducible k-points) to 5 s (387 irreducible k-points) on 4 vCPUs (AMD EPYC), summing to 14 s.", "Together these used 16 vCPU-minutes."]}}